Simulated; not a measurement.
{"step": "NiCp(NO)* → Ni(cyclo[CCHCHCHCH])(NO)* + H*", "covered_by": "N(CH3)2*, 3 in the cell, or 2.6 a nm²", "abbreviations": {"Cp": "cyclopentadienyl, C5H5"}, "face": "NiSi₂(111)", "about": "Part of a network of reactions for the thermal atomic layer deposition of NiSi2 on itself. The slab was cut from the crystal at rev-vdW-DF2's lattice (a = 5.437 Å), and is 10.9 Å thick, with its lowest 50% of atoms held and Si outermost. In rev-vdW-DF2 it had the lowest surface energy of 18 endings of 9 low-index faces that aren't polar, each in its smallest cell, at chemical potentials midway between those of the film's equilibria with its two neighbouring solids. In rev-vdW-DF2's tests of this slab with Cl, CO and an adatom, a finer k-mesh than the energies' moved an energy of adsorption by up to 0.02 eV (2.5%), a wider cell (where the site was the same) by 0.009 eV (1.1%), and more held layers by 0.01 eV (1.2%), where the percentages are of those energies' mean size.", "method": "Plane-wave PAW DFT in our DFT code. rev-vdW-DF2 made the structures and vibrations, from starts that learned potentials proposed, and r²SCAN+rVV10, optB88-vdW and RPBE are single points on those structures. optB88-vdW is close kin to rev-vdW-DF2, so their agreement shows little. RPBE has no dispersion, so it binds large fragments too weakly, to the slab and to each other. A star marks what is adsorbed. Energies are electronic, with no zero-point energy unless they say so. PET-MAD ran with D3 dispersion. The slab is Ni36Si72, with its lowest 54 atoms held, in a cell of 1.15 nm² by 30 Å, with a dipole correction. Its k-mesh is 2×2 shifted for structures and 3×3 shifted for energies, which are extrapolated from a Gaussian smearing of 0.2 eV. Each energy had a search for lower electronic states. rev-vdW-DF2's also tested for a magnet, and the other methods have spin only where it found one. In a bond or a structure the slab's atoms are marked (s) and the layer's (l), and z is from the slab's highest atom under the layer alone. Atoms count as bonded within 1.22 times the sum of their covalent radii plus 0.1 Å, and hollows of different stacking aren't told apart. Wavenumbers are with the slab held still, so by the reduced mass the stretch of a bond to one of its atoms is too low, by up to about half where that atom is much the lighter. The layer is held still too, so the stretch of a heavy atom's bond to one of its light atoms can be several times too low. The layer's copies are spectators, and whatever the equation names is added to them. Every structure has that same count, which stay whole on the slab but are arranged anew, and its energy is taken against the layer alone, as its own search arranged it, which needn't be the lowest way. What is added can squeeze the spectators into the rest of a small cell, which can cost more than on a wide face at this coverage. Only a metal atom that is added, bare or in a complex, may bond to spectators, and not if one of its ligands is their like. Any other bond to one counts as another species, and so as another step. Whether such a layer would form, or last at a process's temperature, isn't tested here. Each reactant and product is at its lowest found, in a cell of its own with the whole layer. But NiCp(NO)* was sought by landing the free molecule, so a lower form may lie behind a barrier. A path may pass through such a form, and the values still count from the given one.", "the_layer_alone_in_rev-vdW-DF2": {"copies_by_their_bonds": {"N to 1 Si": 3}}, "search": "The learned potential PET-MAD began 18 scans and 40 guesses with the bonds half made, tried tops in 112 further arrangements of the spectators, and refined the lowest. DFT tried 3 of its lowest paths, and a lower one may exist. Moves between sites, of the spectators too, are taken to be faster than the step.", "known_errors": ["Against 15 barriers of small molecules on Ru, Rh, Ir and NiAl, derived from measurements (three are those of functionals that match molecular beams, one of them RPBE), the mean absolute error was 0.41 eV (46% of the mean size) in rev-vdW-DF2, 0.50 (55%) in r²SCAN+rVV10, 0.35 (39%) in optB88-vdW and 0.16 (18%) in RPBE. On average rev-vdW-DF2 put the 7 from the gas 0.56 eV (77%) too low, the 5 splittings on the surface 0.29 eV (31%) too low and the 3 recombinations 0.28 eV (22%) too high. In rev-vdW-DF2, 29 differences between them of over 0.2 eV (0.87 on average) were 58% off, and 86% had the right sign. So rev-vdW-DF2 missed our pass mark (0.2 eV and 25%, with differences under 50% off and 85% right in sign). RPBE met it. Trends between faces are barely tested. No measured case had a halogen, a precursor or a large ligand, or was on Mo or a silicide.", "In all 26 whole reactions that were checked against tabulated enthalpies (of metal halides, carbonyls and RuO₄), all four methods put the way from the gaseous precursor to the film too far uphill, by a mean 1.6 to 1.9 eV a molecule (47% to 57% of the mean size). Their spread doesn't show this error, and how it's shared among the steps is unknown.", "That check is of clean faces. Among spectators only two values were checked, water's binding among O on Ru and CO's barrier to burning among O on Rh (with 0.44 of a layer, against the measured 0.5), and the mean absolute error was 0.18 eV (20% of the mean size) in rev-vdW-DF2, 0.33 (37%) in r²SCAN+rVV10, 0.18 (21%) in optB88-vdW and 0.27 (30%) in RPBE. These are too few for a pass.", "A lower arrangement may exist. A fragment that is no step's reactant has seldom had such a start.", "Of 161 random states and tops on covered faces, a search twice as long from another seed found one lower by over 0.1 eV for 29 (18%), by 1.12 eV at most, and only a higher one for 25. It found one for 1 of the 2 that had none.", "In 14 random cases with no spin in the narrower cells, VASP's r²SCAN+rVV10 gave the saddles' heights over their two ends within 0.008 eV of this program's on average (1.0% of their mean size), and 0.04 eV at worst."], "outcome": "The top is a saddle that was converged on DFT's forces, with a negative curvature along its mode. DFT relaxations from its two sides gave the structures before and after it. Those could stop at 0.05 eV/Å, so either may be a shelf and no true minimum.", "top_above_the_reactants_eV": {"covered": {"rev-vdW-DF2": 1.38, "r²SCAN+rVV10": 1.44, "optB88-vdW": 1.47, "RPBE": 1.83, "range": "0.45 eV, 29% of their mean size (0.09 eV without RPBE)"}, "clean": {"rev-vdW-DF2": 1.26, "r²SCAN+rVV10": 1.39, "optB88-vdW": 1.31, "RPBE": 1.41}}, "top_above_the_free_molecule_eV": {"covered": {"rev-vdW-DF2": 0.15, "r²SCAN+rVV10": -0.06, "optB88-vdW": 0.0, "RPBE": 2.47, "range": "2.53 eV, 378% of their mean size (0.21 eV without RPBE)", "signs": "differ"}, "clean": {"rev-vdW-DF2": -0.28, "r²SCAN+rVV10": -0.44, "optB88-vdW": -0.4, "RPBE": 1.22}}, "rise_of_the_top_from_the_clean_face_eV": {"rev-vdW-DF2": 0.43, "r²SCAN+rVV10": 0.39, "optB88-vdW": 0.4, "RPBE": 1.26, "range": "0.87 eV, 140% of their mean size (0.04 eV without RPBE)", "signs": "agree"}, "entrance": "PET-MAD pressed the molecule through the layer onto the slab and lifted it off in several ways, and DFT relaxed only the highest point of the lowest one or two, with the height of its centre held and springs that keep its bonds from stretching far, which can raise it. A point whose layer then moved by over 0.8 Å is passed over, so the easiest way in may be lower. It lay 5.1 Å from the slab, and at -0.22 eV against the free molecule in rev-vdW-DF2. So no clear barrier over the gas was seen, but the potential may hide one further in. The layer moved by up to 0.3 Å in that relaxation, so a point further in may lie higher.", "rates": {"about": "By transition-state theory, at kT/h over the highest in free energy of the top and the two sides, with no tunnelling, diffusion or count of equivalent paths. Where two fragments meet, a constant is per site, and is to be multiplied by both coverages. The adsorbate's atoms vibrate harmonically on a rigid slab, with imaginary modes and those under 50 cm⁻¹ raised to that, which understates the entropy of what is loosely bound. They leave out the layer's own vibrations and the entropy of its arrangements. The products apart have no energy here, so no rise to them is counted.", "°C": [200, 300, 400], "forward": {"rev-vdW-DF2_zero_point_change_to_the_top_eV": -0.16, "rev-vdW-DF2_prefactor_over_the_top_at_300_°C_per_s": "2.4e+12", "log10_rate_constant_per_s": {"rev-vdW-DF2": [-0.6, 1.7, 3.3], "r²SCAN+rVV10": [-1.3, 1.1, 2.8], "optB88-vdW": [-1.7, 0.8, 2.6], "RPBE": [-5.5, -2.3, -0.1], "range": [4.9, 4.0, 3.4], "range_without_RPBE": [1.1, 0.9, 0.7]}}, "from_the_gas": {"about": "Of an ideal gas that is trapped at every collision, and then either leaves or takes this step, on 15 sites a nm². It assumes a free way to where the path begins, which may be a ready hole in the layer, so the real chance may be orders of magnitude lower.", "collisions_per_site_and_s_at_10_Pa": [6500.0, 5900.0, 5500.0], "log10_chance_per_collision_if_the_way_in_is_free": {"rev-vdW-DF2": [-5.4, -5.3, -5.2], "r²SCAN+rVV10": [-3.2, -3.5, -3.6], "optB88-vdW": [-3.8, -3.9, -4.0], "RPBE": [-30.1, -25.7, -22.6], "range": [26.9, 22.2, 19.0], "range_without_RPBE": [2.2, 1.8, 1.6]}}}, "in_rev-vdW-DF2": {"apart": {"NiCp(NO)*": "Ni to 1 Si; N to 1 Ni and 1 Si; O to 1 Si"}, "along_the_path": {"before": {"eV_against_the_top_on_the_structures_mesh": -0.19, "parting_C2–H3_Å": 1.17, "bonded": "Ni to 1 Ni and 1 Si; C to 1 Si; N to 1 Si; O to 1 Si"}, "top": {"eV_against_the_top_on_the_structures_mesh": 0.0, "parting_C2–H3_Å": 1.43, "bonded": "Ni to 1 Ni and 1 Si; C to 1 Si; N to 1 Si; O to 1 Si"}, "after": {"eV_against_the_top_on_the_structures_mesh": -0.5, "parting_C2–H3_Å": 2.4, "bonded": "Ni to 1 Ni and 1 Si; C to 1 Si; H to 1 Ni; N to 1 Si; O to 1 Si"}}, "at_the_top": {"bonds_to_the_slab_Å": {"Ni1–Si(s)": [2.29], "Ni1–Ni(s)": [2.58], "C2–Si(s)": [1.91], "N12–Si(s)": [1.83], "O13–Si(s)": [1.74]}, "own_bonds_Å": {"Ni1–C2": 2.27, "Ni1–H3": 1.57, "C2–C4": 1.46, "C4–C6": 1.39, "C6–C8": 1.43, "Ni1–C10": 2.04, "C2–C10": 1.48, "C8–C10": 1.41, "Ni1–N12": 1.82, "N12–O13": 1.4}, "bader_charge_e": -2.26, "bader_charges_e": {"Ni1": 0.35, "C2": -0.7, "C4": -0.04, "C6": -0.04, "C8": -0.08, "C10": -0.16, "N12": -0.81, "O13": -0.94}, "work_function_eV": {"the_layer_alone": 3.94, "with_it": 3.85}, "wavenumbers_cm-1": "582i 66 85 126 145 171 183 218 257 282 337 386 404 522 564 618 645 722 739 779 811 824 843 867 875 988 1036 1039 1110 1137 1257 1330 1375 1429 1452 3055 3101 3115 3131", "to_the_nearest_spectators_Å": ["H11–H(l) 2.44", "O13–N(l) 2.66", "C2–H(l) 2.66"], "structure_Å": "Ni1 0.00 0.00 1.60; C2 -0.42 2.22 1.67; H3 -0.89 1.10 0.92; C4 -1.42 2.21 2.74; H5 -2.47 2.46 2.58; C6 -0.84 1.65 3.87; H7 -1.37 1.44 4.81; C8 0.53 1.36 3.61; H9 1.25 1.00 4.34; C10 0.83 1.73 2.28; H11 1.83 1.90 1.87; N12 -1.31 -1.25 1.47; O13 -0.94 -2.59 1.71; Ni(s) -0.49 0.43 -0.90; Si(s) 1.46 -0.72 -0.01; Si(s) -0.48 2.76 -0.15; Si(s) -2.30 -0.94 -0.03; Si(s) -0.59 -3.59 0.34; H(l) 4.04 0.87 2.03; N(l) -0.56 -5.17 1.24; H(l) -0.54 4.88 1.75"}}, "notes": ["The two faces' tops are bound in unlike ways, so their difference includes a change of path.", "In RPBE the reactant lies above the free molecule at this structure, so barriers and rates from that state mean little there."], "run_times": ["a search for a fragment's layers with the learned potential PET-MAD (189 atoms): 6,676 s on 16 vCPUs (AMD EPYC).", "anneals by molecular dynamics, and relaxations with a learned potential, and not DFT (135 atoms): 94 s on one shared H100.", "relaxations with a learned potential, and not DFT (135 atoms): 1 s on one shared H100.", "rev-vdW-DF2 relaxation of a slab in our DFT code, 5 runs (135 atoms): 136 to 580 s each on 16 vCPUs (AMD EPYC, Intel Xeon).", "rev-vdW-DF2 single point on a slab in our DFT code, with a search for lower electronic states, 4 runs (135 to 148 atoms): 29 to 961 s each on 16 vCPUs (AMD EPYC, Intel Xeon).", "a search for a fragment's poses with the learned potential PET-MAD (121 atoms): 2,072 s on 16 vCPUs (Intel Xeon).", "a search for a step's saddles with the learned potential PET-MAD, 2 runs (121 to 148 atoms): 2,479 to 2,950 s each on 16 vCPUs (AMD EPYC, Intel Xeon).", "a search for a fragment's poses among spectators with the learned potential PET-MAD (148 atoms): 1,791 s on 16 vCPUs (Intel Xeon).", "rev-vdW-DF2 search for a saddle and its ends in our DFT code, with the learned potential PET-MAD choosing the steps (148 atoms): 1,242 s on 16 vCPUs (AMD EPYC).", "r²SCAN+rVV10 single point on a slab in our DFT code, with a search for lower electronic states, 2 runs (135 to 148 atoms): 184 to 323 s each on 16 vCPUs (AMD EPYC, Intel Xeon).", "optB88-vdW single point on a slab in our DFT code, with a search for lower electronic states, 2 runs (135 to 148 atoms): 58 to 252 s each on 16 vCPUs (AMD EPYC, Intel Xeon).", "RPBE single point on a slab in our DFT code, with a search for lower electronic states, 2 runs (135 to 148 atoms): 57 to 72 s each on 16 vCPUs (AMD EPYC, Intel Xeon).", "rev-vdW-DF2 force constants of an adsorbate by finite differences in our DFT code, 3 runs (148 atoms): 565 to 1,224 s each on 16 vCPUs (AMD EPYC, Intel Xeon)."]}